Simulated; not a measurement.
{"formula": "Y3Mg3CuZnGa", "space_group": "P-6", "property": "Bader charges", "method": {"name": "r²SCAN, with Bader's analysis of the density", "program": "our DFT code", "known_error": "In our tests on over 100 crystals, our DFT code's and VASP's mean charges of an element differed by 0.01 e in the median, and by about 0.3 e at most, in perchlorates, where our DFT code's match a calculation with all the electrons."}, "notes": ["A Bader charge is not an oxidation state: in a salt it's usually smaller, and in an alloy it also counts how the atoms share the space.", "Our own script averages the atoms' charges, and gives any maximum of the density on a bond between two like atoms of a non-metal or metalloid to those atoms.", "Electrons between the atoms, as in an electride, count as an atom's unless the density has a maximum there."], "structure": {"cell": {"a": 7.307, "c": 4.313}, "sites": [["Y", "3j", 0.4145, 0.0047, 0], ["Mg", "3k", 0.0011, 0.7605, 0.5], ["Cu", "1a", 0, 0, 0], ["Zn", "1d", "1/3", "2/3", 0.5], ["Ga", "1f", "2/3", "1/3", 0.5]], "relaxed_in": "r²SCAN", "starting_structure": "a calculated one from the Open Quantum Materials Database"}, "values": {"mean_charges_e": {"Y": 1.5, "Mg": 1.26, "Cu": -3.16, "Zn": -2.41, "Ga": -2.7}, "mean_basin_volumes_Å3": {"Y": 18.4, "Mg": 9.0, "Cu": 41.3, "Zn": 37.0, "Ga": 38.7}}, "ground_state": {"method": "r²SCAN", "program": "our DFT code", "energy_above_hull_meV_per_atom": 4, "magnetic_order": "none"}, "run_times": {"this_property": ["Our DFT code, r²SCAN single point with Bader charges (9 atoms, 588 k-points): 36 s on 4 vCPUs (AMD EPYC)."]}}